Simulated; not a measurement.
{"formula": "Sc3InAl", "space_group": "Cmcm", "property": "Bader charges", "method": {"name": "r²SCAN, with Bader's analysis of the density", "program": "our DFT code", "known_error": "In our tests on over 100 crystals, our DFT code's and VASP's mean charges of an element differed by 0.01 e in the median, and by about 0.3 e at most, in perchlorates, where our DFT code's match a calculation with all the electrons."}, "notes": ["Sites are numbered by element in the order of the structure's list, and are given only where an element's atoms differ by 0.05 e or more.", "A Bader charge is not an oxidation state: in a salt it's usually smaller, and in an alloy it also counts how the atoms share the space.", "Our own script averages the atoms' charges, and gives any maximum of the density on a bond between two like atoms of a non-metal or metalloid to those atoms.", "Electrons between the atoms, as in an electride, count as an atom's unless the density has a maximum there."], "caution": "The crystal's structure or ground state is in some doubt; see the notes after the results.", "values": {"mean_charges_e": {"Sc": 1.05, "In": -1.55, "Al": -1.17}, "charges_of_unlike_sites_e": {"Sc1": 0.95, "Sc2": 1.28, "Sc3": 0.94}, "mean_basin_volumes_Å3": {"Sc": 15.4, "In": 31.5, "Al": 27.2}, "electrons_outside_the_atoms_per_formula_unit": 0.45}, "structure": {"cell": {"a": 4.483, "b": 21.578, "c": 4.484}, "sites": [["Sc", "4c", 0, 0.0568, 0.25], ["Sc", "4c", 0, 0.25, 0.25], ["Sc", "4c", 0, 0.4431, 0.25], ["In", "4c", 0, 0.6534, 0.25], ["Al", "4c", 0, 0.8464, 0.25]], "relaxed_in": "r²SCAN", "starting_structure": "a calculated one from the Alexandria database"}, "ground_state": {"method": "r²SCAN", "program": "our DFT code", "energy_above_hull_meV_per_atom": 81, "magnetic_order": "ferrimagnetic", "kind_of_order_is_decided_in_this_method": false}, "notes_on_the_results": {"notes": ["The density has maxima away from the nuclei, whose 0.45 electrons per formula unit belong to no atom.", "The basins leave out 3% of the cell, where the density is under 0.001 electrons per bohr³ or belongs to no atom.", "The remaining notes are on the crystal's structure and ground state.", "The magnetic order is undecided, since the lowest states are too close to rank with confidence. DFT often gives a metal weak moments that the real one lacks, so this one's may not be real."]}, "run_times": {"this_property": ["Our DFT code, r²SCAN single point with Bader charges (10 atoms, 432 k-points, spin-polarised): 19 s on 16 vCPUs (AMD EPYC)."]}}